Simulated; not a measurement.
{"material": "amorphous Ni₆₁Au₂₂B₁₇", "nominal_atomic_percent": {"Au": 22.0, "B": 17.0, "Ni": 61.0}, "how_its_cells_were_made": "The learned potential PET-MAD-S 1.6 cooled 6 melts of about 100 atoms (starting temperature 3600 to 4000 K) at 98 to 110 K/ps, with its pressure corrected to DFT's, to 45% of their starting temperature, and then to 300 K in a few ps. VASP, in r²SCAN at one k-point, without spin, then relaxed each glass's atoms and volume at 0 K. So fast a quench leaves more disorder than a real glass has, and the composition may really crystallise or unmix.", "caution": "Some of these results are doubtful; see the notes after them.", "cell": "Number 1 of 6. One cell's values scatter about the glass's.", "atoms_in_the_cell": {"Au": 21, "B": 17, "Ni": 60}, "structure": {"method": "A learned potential's quench, relaxed in r²SCAN by VASP.", "cubic_cell_side_angstrom": 10.407, "positions_angstrom": {"Au": [[5.43, 7.89, 4.4], [8.74, 9.45, 3.08], [9.68, 7.21, 1.86], [7.42, 6.26, 3.44], [5.79, 1.16, 8.26], [8.26, 2.65, 8.33], [8.91, 3.78, 0.74], [6.15, 9.36, 2.24], [0.41, 0.95, 7.02], [2.0, 8.62, 7.43], [2.25, 0.72, 5.08], [7.22, 1.63, 6.04], [9.52, 7.53, 8.31], [4.39, 7.35, 6.81], [7.53, 6.14, 0.4], [8.11, 9.0, 0.21], [7.51, 9.34, 5.51], [8.66, 10.36, 8.25], [6.68, 8.56, 7.97], [10.15, 8.54, 5.72], [4.63, 10.12, 6.25]], "B": [[5.41, 4.77, 7.24], [2.32, 2.77, 4.21], [0.3, 3.94, 9.54], [5.99, 2.09, 0.39], [3.74, 2.3, 8.06], [3.82, 5.78, 1.72], [1.43, 6.03, 3.8], [1.46, 4.68, 6.76], [2.88, 2.84, 0.79], [2.51, 9.46, 9.93], [4.73, 7.26, 9.04], [8.45, 2.33, 4.05], [5.22, 3.0, 3.12], [8.33, 5.06, 5.19], [0.65, 1.43, 1.82], [10.28, 8.52, 0.12], [2.35, 9.55, 3.17]], "Ni": [[1.57, 6.54, 5.82], [0.99, 3.18, 1.02], [2.86, 8.56, 4.97], [2.61, 1.6, 2.53], [2.72, 0.64, 8.26], [7.36, 4.41, 6.8], [2.7, 4.87, 0.2], [10.3, 1.86, 9.65], [0.45, 2.53, 3.56], [1.51, 8.96, 1.28], [2.71, 4.12, 2.58], [6.71, 3.55, 4.45], [8.95, 5.05, 8.81], [3.92, 3.76, 4.62], [6.55, 3.78, 9.93], [4.67, 3.61, 1.11], [8.8, 4.11, 3.37], [10.01, 0.03, 0.88], [9.33, 3.27, 5.57], [0.29, 5.54, 0.25], [7.04, 1.04, 3.54], [4.08, 1.73, 10.06], [5.03, 1.37, 2.03], [5.44, 6.94, 1.94], [2.46, 2.82, 6.56], [0.36, 4.89, 2.58], [3.47, 8.05, 2.63], [4.99, 3.0, 6.61], [3.43, 5.02, 6.56], [0.25, 3.38, 7.62], [6.33, 6.03, 8.37], [7.88, 1.38, 0.16], [5.66, 5.49, 5.43], [5.9, 0.08, 0.06], [1.34, 7.51, 9.76], [0.64, 9.83, 9.24], [9.86, 6.23, 4.38], [3.36, 6.14, 4.12], [3.77, 9.91, 1.05], [1.3, 4.33, 4.85], [6.9, 2.93, 2.01], [5.2, 4.94, 3.03], [4.42, 4.0, 8.77], [5.01, 5.7, 10.38], [5.84, 8.06, 10.35], [1.06, 7.98, 3.57], [0.63, 0.03, 3.17], [9.82, 5.41, 6.58], [9.45, 0.84, 4.82], [2.14, 2.98, 9.16], [3.48, 7.57, 0.28], [4.92, 1.69, 4.54], [1.89, 0.93, 0.28], [3.21, 6.14, 8.68], [1.94, 6.46, 1.83], [0.97, 5.54, 8.42], [7.84, 6.77, 6.22], [4.24, 9.28, 8.99], [4.16, 10.14, 3.59], [9.05, 1.69, 2.27]]}}, "density": {"method": "The volume that VASP's r²SCAN gave after the learned potential's quench.", "known_error": "Against 31 measured amorphous metals it was 3% high on average, and its root-mean-square error in a change was 9%.", "g_per_cm3": 11.6}, "resistivity": {"method": "Calculated by the Kubo–Greenwood formula, in r²SCAN without spin, by our plane-wave PAW DFT code, at 500 eV on a shifted 3×3×3 mesh. The formula's delta function is broadened to a half-width of 0.1 eV at 1/e of its height. The conductivity is averaged over the axes. The structure is VASP's relaxed one, with no thermal motion, so the temperature enters only by the Fermi function. Spin–orbit coupling, localisation beyond the cell, and a real sample's impurities, voids and surfaces are left out.", "known_error": "It narrowly missed our bar on 93 measured amorphous metals with under 40% of Mn, Fe and Co. It was about 10% low on average, and the root-mean-square error of the logarithm was 26% (32% among films), against 53% for one constant. By a split made afterwards, the 71 that are based on transition metals give 21% against 28%, with 83% of clearly different pairs in the right order, where our bar is 85%. All ten that measure over 300 µΩ cm came out at 0.4 to 0.7 of that. Only one of the 93 held nitrogen, and none was a boride or phosphide of an early transition metal.", "cautions": ["Some of these results are doubtful; see the notes after them."], "at_300_k_microohm_cm": 88.3, "at_other_broadenings_microohm_cm": {"0.05 eV": 79.9, "0.2 eV": 107.0, "0.4 eV": 129.0}, "notes_on_the_results": {"cautions": ["In this cell, the program found no broadening at which the conductivity is level at 300 K.", "Halving or doubling the broadening changes it by over a fifth, so it isn't converged.", "Among the 16 checked alloys that were calculated at under 100 µΩ cm, one constant did nearly as well as this method (27% against 24%), and so good a conductor can need a larger cell."]}}, "density_of_states": {"method": "Our sums over the same levels, in r²SCAN without spin, by our plane-wave PAW DFT code, each broadened by exp(−x²/s²) with s = 0.15 eV, and counting both spins.", "known_error": "It wasn't checked against measurements. A measured Sommerfeld coefficient is larger than the bare one, by the electrons' coupling to vibrations and spins.", "at_the_fermi_level_per_ev_and_atom": 0.69}, "notes_on_the_results": {"caution": ["Some or all of this alloy's cells have partly unmixed, into domains about as wide as a cell. So the values can depend on the cell's size, and needn't be a uniform glass's."]}, "run_times": ["r²SCAN ground state and Kubo–Greenwood sums in our DFT code (98 atoms): 202 s on 16 vCPUs (AMD EPYC)."]}